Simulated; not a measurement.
{"formula": "FrK(ClO4)2", "space_group": "R-3m", "property": "band gap", "method": {"name": "HSE06, without phonons or spin–orbit coupling, but for the values that name the coupling", "program": "dft"}, "notes": ["HSE06's band edges were sought on its k-mesh, at points where the ground state's bands lie at or near their edges, and where its own levels pointed to a narrower gap. So a place that symmetry doesn't fix is usually taken from those bands, and is only rough.", "The change that spin–orbit coupling makes to the gap is from HSE06 made self-consistent with it.", "Coordinates of k are in the reciprocal axes of the conventional cell.", "The remaining notes are on the crystal's structure and ground state.", "Nearly all the compounds of Fr from which the hull is built are copies of like elements' compounds, so a missing competing phase is likelier than usual."], "values": {"band_gap_eV": 7.67, "gap_type": "indirect, but nearly direct", "valence_top_at": "near k = (0.14, 0, 0)", "conduction_bottom_at": "Γ", "least_direct_gap_eV": 7.68, "least_direct_gap_at": "Γ", "band_gap_with_spin_orbit_eV": 7.67, "gap_type_with_spin_orbit": "direct, or nearly so", "least_direct_gap_with_spin_orbit_eV": 7.67}, "structure": {"cell": {"a": 5.797, "c": 21.931}, "sites": [["Fr", "3a", 0, 0, 0], ["K", "3b", 0, 0, 0.5], ["Cl", "6c", 0, 0, 0.2322], ["O", "6c", 0, 0, 0.1662], ["O", "18h", 0.136, 0.864, 0.2547]], "relaxed_in": "r²SCAN", "starting_structure": "a guess, made by putting other elements into another crystal's structure, with its cell estimated from like compounds, by learned potentials and a fit to DFT's volumes"}, "ground_state": {"method": "r²SCAN", "program": "dft", "energy_above_hull_meV_per_atom": 22, "band_gap_eV": 6.5, "band_gap_with_spin_orbit_eV": 6.51, "magnetic_order": "none"}, "notes_on_the_results": {"notes": ["At their nearest, the two edges' k-points lie 0.18 Å⁻¹ apart."], "on_the_method": {"known_error": "In our tests on 19 crystals other than halides to which it gave over 6 eV, HSE06 missed the measured gap, mostly an edge of absorption, by 0.65 eV on average, and was usually too narrow."}}, "run_times": {"this_property": ["HSE06 single point with band energies, 2 runs (12 atoms, 25 k-points): 14 s (bands at 1 k-point) and 22 s (bands at 4 k-points) on 16 vCPUs.", "HSE06+SOC single point with band energies (12 atoms, 25 k-points, bands at 1 k-point): 3.0 min on 32 vCPUs (Intel Xeon).", "Together these used 1.8 vCPU-hours."]}}